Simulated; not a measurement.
{"formula": "Y2CBr2", "space_group": "P-3m1", "property": "relaxed structure and formation energy", "method": {"name": "r²SCAN+rVV10", "program": "dft", "known_error": "On layered crystals in our tests, it missed measured formation enthalpies by 0.08 eV per atom and volumes by 1.9% on average. Its competing phases and elements may have used any of our builds. Put on one zero, their energies agreed within 0.13 meV per atom in nine of ten, but about one magnetic run in fifty ended in another state."}, "notes": ["A learned potential took the relaxation's first steps, and DFT finished it. No distortion of lower symmetry was looked for, except any that an order of spins or orbitals brings, so the crystal may be unstable against one.", "The hull is built from a list of measured and predicted phases of these elements, in the same method. Most of those were relaxed by a learned potential and then loosely by DFT, which in a few left the potential's cell as it was.", "In our tests the cohesive energies of 22 transition metals missed by 0.4 eV per atom on average, and a compound carries its elements' errors in proportion.", "The formation energy is relative to hcp Y (ferromagnetic in r²SCAN+rVV10, unlike the real metal; the moments lower that metal by about 40 meV per Y atom), graphite and solid Br₂.", "Our list of phases has no other structure of this formula, so none was compared.", "The gap in r²SCAN+rVV10 is typically 20 to 30% too narrow, by our tests."], "structure": {"cell": {"a": 3.75, "c": 9.727}, "sites": [["Y", "2d", "1/3", "2/3", 0.1369], ["C", "1a", 0, 0, 0], ["Br", "2d", "1/3", "2/3", 0.6658]], "relaxed_in": "r²SCAN+rVV10", "before_relaxation": {"source": "a calculated one, made by putting other elements into a structure from the Materials Project or the Crystallography Open Database and relaxing it with the learned potential PET-OMat", "space_group": "P-3m1", "cell": {"a": 3.771, "c": 10.468}, "sites": [["Y", "2d", "1/3", "2/3", 0.1272], ["C", "1a", 0, 0, 0], ["Br", "2d", "1/3", "2/3", 0.6885]]}}, "values": {"formation_energy_eV_per_atom": -1.557, "energy_above_hull_meV_per_atom": 0, "cohesive_energy_eV_per_atom": 5.43, "band_gap_eV": 1.11, "gap_is_direct": false, "least_direct_gap_eV": 1.18, "density_g_per_cm3": 4.9, "volume_Å3_per_atom": 23.69, "magnetic_order": "none", "dimensions_of_bonding": 2, "is_polar": false, "nearest_neighbours_Å": {"Y–C": 2.54, "Y–Br": 2.89}, "neighbours": {"Y": "3 C at 2.54 Å, 3 Br at 2.89 Å and 3 Y at 3.43 Å [YC₃Br₃ octahedron, angles 81 to 95°]", "C": "6 Y at 2.54 Å", "Br": "3 Y at 2.89 Å"}, "lowest_mixture_of_other_formulas": [{"formula": "Y4C2Br3", "space_group": "Pnma", "share_of_atoms": 0.654, "formation_energy_eV_per_atom": -1.408, "structure_is_by_analogy": true}, {"formula": "Y5C2Br9", "space_group": "P2_1/c", "share_of_atoms": 0.291, "formation_energy_eV_per_atom": -1.829, "structure_is_by_analogy": true}, {"formula": "YCBr", "space_group": "C2/m", "share_of_atoms": 0.054, "formation_energy_eV_per_atom": -1.306, "structure_is_from": "the Materials Project"}], "energy_above_that_mixture_meV_per_atom": -31}, "notes_on_the_results": {"notes": ["Through its 3 C and 3 Br, Y shares edges with 9 Y, and corners with 3 Y (Y–C–Y 180°).", "The strongest bonds, judged by their lengths, form layers, and the shortest contact between those is Br–Br at 3.88 Å.", "No moments survive from a start with parallel spins.", "The band gap is indirect, from Γ to M. The least direct gap lies at M."]}, "run_times": {"relaxation_and_ground_state": ["r²SCAN+rVV10 single point (5 atoms, 72 k-points, spin-polarised): 7 s on 4 vCPUs (Intel Xeon).", "r²SCAN+rVV10 relaxation, 2 runs (5 atoms): 10 s (72 k-points, 7 steps) and 14 s (400 k-points, 5 steps) on 4 vCPUs (Intel Xeon).", "r²SCAN+rVV10 single point with band energies, 3 runs (5 atoms, 72 k-points): from 5 s (bands at 27 k-points) to 8 s (bands at 99 k-points) on 4 vCPUs (Intel Xeon), summing to 18 s.", "Together these used 3.3 vCPU-minutes."]}}